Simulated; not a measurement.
{"formula": "Ca3SiO", "space_group": "Pnma", "property": "point defect", "of": {"defect": "interstitial O"}, "method": {"name": "r²SCAN supercell at one k-point, searched from several starting structures in PBEsol, corrected for its size, and set against HSE06's band edges", "program": "VASP 6.6.1, with our DFT code for the band edges and the permittivity, and pydefect 0.10.1 for the correction", "known_error": "This sort of defect wasn't checked systematically, but donors' levels deeper than 0.1 eV were 0.4 eV from measured ones on average, and anion vacancies' 0.6 eV; formation energies were 0.5 eV off for Schottky and Frenkel pairs, nearly all in halides, and a like calculation of neutral oxygen vacancies was 0.8 eV off."}, "notes": ["Charges from 0 to −2 were calculated, in a supercell of 80 atoms whose images lie 13.3 Å apart. There, at one mean-value k-point, away from Γ, VASP relaxed eight defect structures with PBEsol, and then, with r²SCAN, the best at each charge that the defect held. A relaxation stops, often at its first step in the second functional, once it is predicted to gain under 4 meV more in the first or 8 meV in the second, and that gain is counted. One that runs out of steps may have up to 50 meV left. The size correction (after Kumagai and Oba) uses a static permittivity of 28 to 32 by axis, from our DFT code's perturbation theory with r²SCAN. That functional gives this crystal a direct gap of only 0.33 eV, so the permittivity is a rough one, from a coarse k-mesh that avoids the points of high symmetry.", "O₂ is taken as no richer than at 1000 K and 1 bar, and all else is at 0 K.", "Only its likeliest places were calculated, so a lower one may have been missed. Only the nearest neighbours are listed, so longer bonds may be left out."], "caution": "Some of these results are doubtful; see the notes after them.", "values": {"host_band_gap_eV": 0.61, "stable_charges": [0], "further_charges_may_be_stable": true, "transition_levels": [], "formation_energy_with_fermi_level_at_valence_band_top_eV": {"0": 1.84}, "formation_energy_with_fermi_level_in_mid_gap_eV": 1.84, "growth_for_these_energies": {"favours_the_defect": "most", "chemical_potentials_from_elements_at_0_K_eV": {"O": -5.89}, "in_equilibrium_with": ["solid CaO from the Materials Project", "solid CaSi from the Materials Project"]}, "opposite_growth": {"chemical_potentials_from_elements_at_0_K_eV": {"O": -6.57}, "in_equilibrium_with": ["elemental Ca", "solid Ca₂Si from the Materials Project"], "adds_to_formation_energy_eV": 0.67}}, "structure": {"cell": {"a": 6.638, "b": 9.396, "c": 6.656}, "sites": [["Ca", "4c", -0.0016, 0.25, 0.035], ["Ca", "8d", 0.2366, 0.5177, 0.2634], ["Si", "4c", 0.0055, 0.25, 0.5009], ["O", "4a", 0, 0, 0]], "relaxed_in": "r²SCAN", "starting_structure": "a measured one from the Crystallography Open Database"}, "ground_state": {"method": "r²SCAN", "program": "our DFT code", "energy_above_hull_meV_per_atom": 0, "magnetic_order": "none"}, "notes_on_the_results": {"notes": ["Aligned by the mean electrostatic potential, HSE06's valence-band top lies 0.17 eV below r²SCAN's, and its conduction-band bottom 0.11 eV above r²SCAN's, whose gap is 0.33 eV with the supercell's settings. Unless it is said below, a deep level stays put while those edges move, so its depth changes by that edge's shift.", "The defect is neutral at every Fermi level, with no level in the gap.", "At a charge of 0, it has 1 Si at 1.80 Å.", "From its element at 0 K, whatever else that would form, it costs 5.89 eV less.", "At a charge of 0 at least one starting structure didn't settle, or rearranged the whole cell, and is left out. No run was made at a positive charge, since the search stops where PBEsol shows no level of the defect's own for more holes, so such a state isn't ruled out.", "The remaining notes are on the crystal's structure and ground state.", "In r²SCAN, a gap as narrow as this crystal's is often half the real one, or less."]}, "run_times": {"this_property": ["Our DFT code, r²SCAN single point (20 atoms, 24 k-points): 11 s on 4 vCPUs (AMD EPYC).", "Our DFT code, HSE06 single point (20 atoms, 32 k-points): 1.8 min on 16 vCPUs (AMD EPYC).", "Our DFT code, r²SCAN single point with band energies (20 atoms, 54 k-points, bands at 4 k-points): 20 s on 4 vCPUs (AMD EPYC).", "Our DFT code, r²SCAN DFPT permittivity and Born charges with their ground state (20 atoms, 24 k-points): 2.4 min on 16 vCPUs (AMD EPYC).", "Our DFT code, r²SCAN DFPT Γ-point phonons with their ground state (20 atoms, 24 k-points): 23 min on 16 vCPUs (AMD EPYC).", "pydefect, finite-size charge corrections, 3 runs: 2 s each on 4 vCPUs (Intel Xeon), summing to 6 s.", "Its runs, timed or not, include those on the perfect crystal, and any on an element, but not those behind its hull of competing phases."]}}